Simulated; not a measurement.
{"formula": "PbSe", "space_group": "P6_3mc", "property": "refractive index and optical absorption", "method": {"name": "r²SCAN with spin–orbit coupling, by independent particles, with the shift that would give HSE06's gap without the coupling, and without excitons, local fields or phonons", "program": "dft"}, "notes": ["Optical spectrum by independent particles, in the DFT code with r²SCAN and spin–orbit coupling, on the structure that r²SCAN+rVV10 relaxed, without excitons, local fields or phonons. Each transition is smeared by 0.1 eV, which limits how well an onset is placed.", "The remaining notes are on the crystal's structure and ground state.", "Without spin–orbit coupling, the gap in r²SCAN+rVV10 of a compound of Pb, Bi or Po can be far wider than the real one, as it is in PbTe and Bi₂Te₃.", "With spin–orbit coupling a gap in r²SCAN+rVV10 is usually too narrow, so it needn't be nearer the real one than the gap without."], "caution": "Some of these results are doubtful; see the notes after them.", "values": {"refractive_index_at_589_nm": null, "onset_of_direct_absorption_at_1_per_μm_eV": null}, "structure": {"cell": {"a": 4.234, "c": 7.625}, "sites": [["Pb", "2a", 0, 0, 0], ["Se", "2b", "1/3", "2/3", 0.2243]], "relaxed_in": "r²SCAN+rVV10", "starting_structure": "a calculated one from the Alexandria database"}, "ground_state": {"method": "r²SCAN+rVV10", "program": "dft", "energy_above_hull_meV_per_atom": 56, "magnetic_order": "none"}, "notes_on_the_results": {"notes": ["Since the unshifted direct gap with the coupling is so narrow, none of the figures in these notes is given as a value.", "Every transition is moved up by 0.05 eV, which without the coupling would make the least direct gap 0.75 eV, as in HSE06. The coupling narrows r²SCAN's least direct gap by 0.56 eV, to 0.14 eV, which the shift makes 0.19 eV. It narrows r²SCAN's band gap by 0.32 eV, and the same change turns the 0.45 eV in HSE06 into 0.13 eV.", "Averaged over polarisations, absorption reaches 1 per μm (10⁴ cm⁻¹) at 0.29 eV, which is 0.16 eV above the band gap of 0.13 eV, and 10 per μm at 1.71 eV. At 589 nm (2.10 eV) it is 37 per μm.", "Some polarisation reaches 1 per μm at 0.24 eV, and at 0.45 eV all of them do, a spread of 0.20 eV. By axis, it is first reached at 0.45 eV across c and 0.24 eV along c.", "Up to 7 eV, the mean ε₂ has peaks of 2.3 at 0.4 eV and 24 at 2.3 eV.", "With the ions held, the mean permittivity is 17.37 in the static limit, for a long-wave index of 4.17 and a birefringence of 0.506. At 589 nm the mean refractive index is 5.25 (5.09 across c and 5.58 along c), with a birefringence of 0.482. That photon's energy lies above the direct gap, so the index there is the real part of a complex one, and can change fast with the wavelength. The mean index doesn't rise from 656 nm to 486, where it is 5.23 and 3.83, so it has no Abbe number.", "Sunlight (AM1.5G) offers 69.0 mA/cm² above the band gap of 0.13 eV, of which a film 500 nm thick on a mirror, with no reflection at its front, absorbs 62.0. With only the radiative loss of a perfect absorber with that gap, the film's efficiency would be 0.3%.", "Without the coupling, by the same functional and shift, absorption would reach 1 per μm at 0.81 eV, which is 0.36 eV above its band gap of 0.45 eV; the spread between polarisations would be 0.13 eV; at 589 nm the absorption would be 12 per μm and the index 4.78; the film's efficiency would be 8.9%.", "The coupling could be strong enough here to have inverted the bands, which this crystal's symmetry wouldn't show. If it has, this isn't an ordinary insulator's spectrum. With the coupling the unshifted direct gap is under 0.15 eV. In this sum one k-point at so narrow a gap stands for its whole cell of the mesh, or is missed, so the absorption near the edge and the permittivity can be out several times over.", "The remaining notes are on the crystal's structure and ground state.", "The crystal lies 56 meV per atom above another structure of this formula, a measured one (COD 9011360) in space group Fm-3m."], "on_the_method": {"known_error": "Our tests don't cover a spectrum that fails its checks."}}, "run_times": {"this_property": ["r²SCAN single point, 2 runs (4 atoms): 2 s (108 k-points) and 5 s (405 k-points) on 4 vCPUs (AMD EPYC).", "r²SCAN single point with band energies, 4 runs (4 atoms, 256 k-points): from 5 s (bands at 27 k-points) to 12 s (bands at 110 k-points) on 4 vCPUs (AMD EPYC), summing to 27 s.", "HSE06 single point with band energies (4 atoms, 196 k-points, bands at 5 k-points): 79 s on 16 vCPUs (Intel Xeon).", "r²SCAN+SOC single point with band energies (4 atoms, 196 k-points, with a search for the band edges): 18 s on 16 vCPUs (AMD EPYC).", "r²SCAN+SOC ground state and band symmetries (4 atoms, 144 k-points): 10 s on 16 vCPUs (AMD EPYC).", "r²SCAN+SOC single point with independent-particle optics (4 atoms, 405 k-points, 10,935-point k-mesh for the optics, 44 empty bands): 3.9 min on 16 vCPUs (AMD EPYC).", "r²SCAN single point with independent-particle optics (4 atoms, 405 k-points, 10,935-point k-mesh for the optics, 22 empty bands): 99 s on 16 vCPUs (Intel Xeon).", "r²SCAN single point with independent-particle optics (4 atoms, 405 k-points, 22 empty bands): 83 s on 4 vCPUs (AMD EPYC).", "Together these used 2.1 vCPU-hours."]}}